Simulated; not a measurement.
{"step": "SiH3N(CH3)2* → N(CH3)2* + SiH3*", "covered_by": "F*, 20 in the cell, or 14.8 a nm²", "face": "Mo₃Si(110)", "about": "Part of a network of reactions for the thermal atomic layer deposition of Mo3Si on itself. The slab was cut from the crystal at rev-vdW-DF2's lattice (a = 4.891 Å), and is 6.7 Å thick, with its lowest 44% of atoms held and Si outermost. In rev-vdW-DF2 it had the lowest surface energy of 15 endings of 5 low-index faces that aren't polar, each in its smallest cell, at chemical potentials midway between those of the film's equilibria with its two neighbouring solids. In rev-vdW-DF2's tests of this slab with Cl, CO and an adatom, a finer k-mesh than the energies' moved an energy of adsorption by up to 0.008 eV (0.5%), a wider cell (where the site was the same) by 0.005 eV (0.3%), and more held layers by 0.05 eV (3.1%), where the percentages are of those energies' mean size.", "method": "Plane-wave PAW DFT in our DFT code. rev-vdW-DF2 made the structures and vibrations, from starts that learned potentials proposed, and r²SCAN+rVV10, optB88-vdW and RPBE are single points on those structures. optB88-vdW is close kin to rev-vdW-DF2, so their agreement shows little. RPBE has no dispersion, so it binds large fragments too weakly, to the slab and to each other. A star marks what is adsorbed. Energies are electronic, with no zero-point energy unless they say so. PET-MAD ran with D3 dispersion. The slab is Mo48Si24, with its lowest 32 atoms held, in a cell of 1.35 nm² by 25 Å, with a dipole correction. Its k-mesh is 2×2 shifted for structures and 3×3 shifted for energies, which are extrapolated from a Gaussian smearing of 0.2 eV. Each energy had a search for lower electronic states. rev-vdW-DF2's also tested for a magnet, and the other methods have spin only where it found one. In a bond or a structure the slab's atoms are marked (s) and the layer's (l), and z is from the slab's highest atom under the layer alone. Atoms count as bonded within 1.22 times the sum of their covalent radii plus 0.1 Å, and hollows of different stacking aren't told apart. Wavenumbers are with the slab held still, so by the reduced mass the stretch of a bond to one of its atoms is too low, by up to about half where that atom is much the lighter. The layer is held still too, so the stretch of a heavy atom's bond to one of its light atoms can be several times too low. The layer's copies are spectators, and whatever the equation names is added to them. Every structure has that same count, which stay whole on the slab but are arranged anew, and its energy is taken against the layer alone, as its own search arranged it, which needn't be the lowest way. What is added can squeeze the spectators into the rest of a small cell, which can cost more than on a wide face at this coverage. Only a metal atom that is added, bare or in a complex, may bond to spectators, and not if one of its ligands is their like. Any other bond to one counts as another species, and so as another step. Whether such a layer would form, or last at a process's temperature, isn't tested here. Each reactant and product is at its lowest found, in a cell of its own with the whole layer. But SiH3N(CH3)2* was sought by landing the free molecule, so a lower form may lie behind a barrier. A path may pass through such a form, and the values still count from the given one.", "the_layer_alone_in_rev-vdW-DF2": {"copies_by_their_bonds": {"F to 1 Mo and 1 Si": 13, "F to 1 Si": 7}, "it_rebuilds_the_face": "It moves atoms of the slab by up to about 1.2 Å."}, "search": "The learned potential PET-MAD began 18 scans and 40 guesses with the bonds half made, tried tops in 112 further arrangements of the spectators, and refined the lowest.", "known_errors": ["Against 15 barriers of small molecules on Ru, Rh, Ir and NiAl, derived from measurements (three are those of functionals that match molecular beams, one of them RPBE), the mean absolute error was 0.41 eV (46% of the mean size) in rev-vdW-DF2, 0.50 (55%) in r²SCAN+rVV10, 0.35 (39%) in optB88-vdW and 0.16 (18%) in RPBE. On average rev-vdW-DF2 put the 7 from the gas 0.56 eV (77%) too low, the 5 splittings on the surface 0.29 eV (31%) too low and the 3 recombinations 0.28 eV (22%) too high. In rev-vdW-DF2, 29 differences between them of over 0.2 eV (0.87 on average) were 58% off, and 86% had the right sign. So rev-vdW-DF2 missed our pass mark (0.2 eV and 25%, with differences under 50% off and 85% right in sign). RPBE met it. Trends between faces are barely tested. No measured case had a halogen, a precursor or a large ligand, or was on Mo or a silicide.", "That check is of clean faces. Among spectators only two values were checked, water's binding among O on Ru and CO's barrier to burning among O on Rh (with 0.44 of a layer, against the measured 0.5), and the mean absolute error was 0.18 eV (20% of the mean size) in rev-vdW-DF2, 0.33 (37%) in r²SCAN+rVV10, 0.18 (21%) in optB88-vdW and 0.27 (30%) in RPBE. These are too few for a pass.", "A lower arrangement may exist. A fragment that is no step's reactant has seldom had such a start.", "Of 161 random states and tops on covered faces, a search twice as long from another seed found one lower by over 0.1 eV for 29 (18%), by 1.12 eV at most, and only a higher one for 25. It found one for 1 of the 2 that had none.", "In 14 random cases with no spin in the narrower cells, VASP's r²SCAN+rVV10 gave the saddles' heights over their two ends within 0.008 eV of this program's on average (1.0% of their mean size), and 0.04 eV at worst."], "outcome": "Its barrier is unknown, which doesn't show that the step is slow. At the top that was found, a spectator had reacted or been pushed off, or an atom of the slab had left its site. That may mean that the layer leaves it no room or reacts with it, or only that the search failed.", "notes": ["SiH3N(CH3)2* is bound differently on the clean face (N to 1 Si; Si to 2 Mo and 2 Si; H to 1 Mo (×2)), so the two faces' values are of unlike states."], "doubts": ["Some of these results are doubtful; see the notes after them."], "notes_on_the_results": {"doubts": ["SiH3N(CH3)2*, with the layer, moves an atom of the slab by about 1.16 Å, so it doesn't simply lie on the face as that was cut.", "In rev-vdW-DF2 1 of 6 starts of SiH3N(CH3)2* didn't stay as they were. The lowest of those became SiH2N(CH3)2* + H*, 0.82 eV above the given state, which may be short-lived.", "On PET-MAD 21 of 112 starts of SiH3N(CH3)2* broke up, so it may split where it reaches the slab, as most of those starts put it in a ready hole in the layer. Its state is only the lowest that stayed whole.", "SiH3*, with the layer, moves an atom of the slab by about 1.27 Å, so it doesn't simply lie on the face as that was cut."]}, "run_times": ["a search for a fragment's layers with the learned potential PET-MAD (104 atoms): 5,550 s on 16 vCPUs (AMD EPYC).", "anneals by molecular dynamics, and relaxations with a learned potential, and not DFT (92 atoms): 136 s on one shared H100.", "relaxations with a learned potential, and not DFT (92 atoms): 2 s on one shared H100.", "rev-vdW-DF2 relaxation of a slab in our DFT code, 4 runs (92 atoms): 102 to 114 s each on 16 vCPUs (AMD EPYC).", "rev-vdW-DF2 single point on a slab in our DFT code, with a search for lower electronic states, 4 runs (92 to 105 atoms): 50 to 628 s each on 16 vCPUs (AMD EPYC, Intel Xeon).", "a search for a fragment's poses with the learned potential PET-MAD (85 atoms): 787 s on 16 vCPUs (AMD EPYC).", "a search for a step's saddles with the learned potential PET-MAD, 2 runs (85 to 105 atoms): 1,164 to 2,005 s each on 16 vCPUs (AMD EPYC).", "a search for a fragment's poses among spectators with the learned potential PET-MAD (105 atoms): 1,724 s on 16 vCPUs (AMD EPYC).", "rev-vdW-DF2 search for a saddle and its ends in our DFT code, with the learned potential PET-MAD choosing the steps (105 atoms): 1,456 s on 16 vCPUs (Intel Xeon).", "r²SCAN+rVV10 single point on a slab in our DFT code, with a search for lower electronic states, 2 runs (92 to 105 atoms): 194 to 497 s each on 16 vCPUs (AMD EPYC, Intel Xeon).", "optB88-vdW single point on a slab in our DFT code, with a search for lower electronic states, 2 runs (92 to 105 atoms): 208 to 261 s each on 16 vCPUs (Intel Xeon).", "RPBE single point on a slab in our DFT code, with a search for lower electronic states, 2 runs (92 to 105 atoms): 86 to 145 s each on 16 vCPUs (Intel Xeon).", "rev-vdW-DF2 force constants of an adsorbate by finite differences in our DFT code, 3 runs (105 atoms): 614 to 1,797 s each on 16 vCPUs (Intel Xeon)."]}